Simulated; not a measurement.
{"material": "amorphous Sb₁₃As₆Ge₆Se₇₅", "family": "infrared chalcogenide glasses", "design": {"base": "Se", "second": "Ge", "second_percent": 6, "third": "Sb", "third_percent": 13, "fourth": "As", "fourth_percent": 6}, "nominal_atomic_percent": {"As": 6.0, "Ge": 6.0, "Sb": 13.0, "Se": 75.0}, "method": "One cell of this glass, which learned potentials quenched from the melt and DFT then relaxed. One cell's values scatter about the glass's. The melts were cooled under a load, which was chosen to bring six trial glasses near their measured densities. So fast a quench leaves more disorder than a real glass has, and the composition may really crystallise or unmix. VASP then calculated the cells in r²SCAN+rVV10 at one k-point, without spin. A cell counts as relaxed if no force is over 0.15 eV/Å. A learned potential proposes how the ions follow a strain or a field, and directions in which it slides are pinned. That can leave one cell's modulus a fifth too high. The moduli are Voigt's averages, an upper bound. Neighbours are counted within 0.4 Å of the sum of their covalent radii but not across four-membered rings, and their means are over the atoms. The mean bond length averages each kind of bond's median. The formation energy is from the elements' crystals and molecules, whose runs had their own cutoff and k-meshes, with no correction. The electrons' responses are plain r²SCAN's. The spectrum is of independent electrons on a finer mesh, with the empty bands raised by HSE06's shift. Tauc's line is fitted where α is 100,000 to 400,000 per cm. The index is at 1550 nm, from that spectrum alone. The index leaves out the defects' absorption, below the Tauc gap or under 0.25 eV in r²SCAN. A nearly gapless cell's index can be a fifth from the others'.", "check_against_measurements": {"summary": "Against measurements on chalcogenide films and glasses, this method's mean error, and its root-mean-square error in a change, were: density 3% low and 4% (32 cases, and 1 with no value); Young's modulus 14% low and 20% (32 cases); index 7% high and 11% (18 cases); dielectric constant κ 4% high and 24% (8 cases, and 2 with no value); Tauc gap 22% low and 29% (27 cases). Over amorphous materials of all sorts, they were 1% high and 2% for 50 bond lengths, and 1% high and 13% for 53 coordination numbers. Between like materials the Tauc gap did no better than predicting no change. There were too few cases to judge dielectric constant κ. No formation energy or thermal conductivity was compared.", "properties": {"density": {"bar": "met", "least_change_taken_as_resolved": "10%"}, "Young's modulus": {"bar": "missed, with an error in a change of 20%, against a bar of 13% and 44% for predicting no change", "least_change_taken_as_resolved": "22%"}, "refractive index": {"bar": "missed, with an error in a change of 11%, against a bar of 3.5% and 22% for predicting no change", "least_change_taken_as_resolved": "13%"}, "mean bond length": {"bar": "missed, with an error in a change of 2.7% among films, against a bar of 2% and 22% for predicting no change", "least_change_taken_as_resolved": "4%"}, "mean coordination number": {"bar": "missed, with an error in a change of 13% (15% among films), against a bar of 10% and 69% for predicting no change", "least_change_taken_as_resolved": "17%"}}, "failed": {"Tauc gap, between like materials": "an error in a change of 29%, against a bar of 9% and 24% for predicting no change"}}, "atoms_in_the_cell": {"As": 6, "Ge": 6, "Sb": 14, "Se": 77}, "density_g_per_cm3": 4.691, "youngs_modulus_gpa": 16.218, "mean_coordination": 2.35, "mean_bond_length_angstrom": 2.484, "formation_energy_ev_per_atom": -0.06, "bulk_modulus_gpa": 14.07, "shear_modulus_gpa": 6.2, "failures": [], "structure_from_the_learned_potential": {"cubic_cell_side_angstrom": 14.52, "positions_angstrom": {"As": [[0.509, 13.222, 11.895], [5.602, 9.942, 0.803], [11.418, 10.147, 3.019], [6.117, 4.549, 11.791], [12.744, 8.789, 12.987], [7.29, 2.068, 9.964]], "Ge": [[2.312, 10.032, 7.258], [2.605, 7.14, 6.608], [9.869, 0.496, 7.514], [8.02, 9.343, 8.579], [12.05, 5.641, 11.723], [3.166, 13.387, 8.398]], "Sb": [[7.176, 14.448, 5.502], [10.974, 7.023, 7.836], [0.371, 0.762, 1.508], [6.196, 13.193, 9.679], [4.477, 3.572, 2.759], [8.485, 12.725, 13.262], [14.099, 12.428, 7.377], [12.075, 3.766, 5.798], [12.346, 1.965, 9.455], [2.969, 7.33, 13.567], [11.877, 13.507, 14.012], [9.057, 7.197, 1.955], [1.644, 4.117, 12.193], [6.97, 7.2, 13.034]], "Se": [[9.21, 12.038, 10.821], [11.836, 3.346, 11.845], [2.381, 12.401, 0.604], [13.14, 11.779, 11.185], [10.021, 0.757, 9.872], [10.138, 9.593, 7.617], [5.951, 12.321, 1.27], [2.69, 0.218, 0.388], [10.332, 11.437, 0.056], [12.178, 6.669, 13.875], [3.398, 2.189, 12.318], [0.489, 6.097, 6.891], [11.164, 12.076, 4.449], [2.555, 9.049, 1.321], [11.6, 0.218, 1.81], [3.418, 8.33, 8.494], [8.322, 3.547, 11.544], [4.796, 8.788, 11.904], [0.242, 8.128, 11.768], [7.764, 10.147, 10.831], [4.562, 2.403, 5.115], [5.233, 12.039, 3.479], [0.241, 9.022, 1.104], [3.277, 12.026, 6.45], [13.88, 7.74, 2.873], [4.361, 5.85, 5.781], [11.193, 8.934, 11.127], [7.26, 7.07, 8.744], [10.102, 6.85, 10.953], [8.351, 2.076, 6.538], [6.289, 10.59, 7.544], [13.984, 6.328, 10.465], [7.937, 5.007, 0.217], [1.047, 3.851, 6.555], [13.858, 0.712, 12.244], [3.532, 0.405, 4.491], [8.706, 13.0, 7.072], [10.099, 4.037, 0.517], [11.686, 6.361, 5.367], [1.053, 2.65, 10.03], [6.162, 9.264, 5.6], [8.756, 14.123, 3.462], [0.822, 2.486, 3.377], [9.83, 0.402, 13.247], [13.312, 9.484, 4.344], [7.14, 10.63, 4.01], [8.634, 6.203, 7.06], [2.394, 5.031, 0.617], [11.125, 3.949, 8.197], [4.906, 10.744, 13.17], [2.079, 8.954, 5.173], [7.894, 1.444, 2.274], [4.943, 0.411, 8.102], [7.849, 9.22, 0.155], [6.466, 0.419, 11.597], [3.811, 12.26, 10.354], [5.718, 0.953, 1.696], [9.639, 8.854, 3.994], [2.501, 3.358, 8.292], [0.255, 12.11, 14.119], [5.191, 6.616, 0.31], [9.863, 3.338, 4.394], [0.431, 10.335, 8.622], [12.069, 0.649, 6.733], [0.162, 4.666, 1.245], [3.31, 5.815, 11.247], [12.782, 13.289, 3.23], [7.02, 6.722, 3.497], [5.377, 3.616, 9.76], [10.73, 4.866, 2.644], [1.276, 0.789, 4.989], [0.994, 14.267, 8.601], [3.339, 5.796, 3.638], [12.341, 12.855, 9.255], [14.127, 2.726, 14.489], [6.874, 4.378, 3.597], [5.203, 3.052, 13.501]]}}, "structure_relaxed_by_dft": {"cubic_cell_side_angstrom": 14.533, "positions_angstrom": {"As": [[0.509, 13.337, 12.059], [5.682, 9.94, 0.797], [11.406, 10.209, 3.017], [6.239, 4.548, 11.689], [12.761, 8.792, 13.139], [7.334, 2.043, 9.854]], "Ge": [[2.172, 9.961, 7.281], [2.545, 7.008, 6.78], [9.722, 0.544, 7.385], [8.024, 9.35, 8.537], [12.27, 5.689, 11.666], [3.138, 13.318, 8.383]], "Sb": [[6.988, 14.486, 5.461], [11.125, 7.189, 7.715], [0.286, 0.855, 1.541], [6.214, 13.099, 9.668], [4.552, 3.614, 2.963], [8.429, 12.791, 13.175], [14.034, 12.514, 7.485], [12.15, 3.852, 5.659], [12.297, 1.959, 9.162], [3.106, 7.283, 13.61], [11.85, 13.558, 14.135], [9.101, 7.292, 1.942], [1.615, 4.2, 12.342], [7.125, 7.099, 13.051]], "Se": [[9.23, 11.984, 10.791], [12.113, 3.387, 11.7], [2.441, 12.471, 0.58], [13.286, 11.791, 11.272], [9.957, 0.816, 9.742], [10.165, 9.723, 7.638], [5.936, 12.331, 1.247], [2.609, 0.292, 0.355], [10.244, 11.481, 0.045], [12.272, 6.615, 13.88], [3.372, 2.224, 12.254], [0.498, 5.8, 7.114], [11.094, 12.137, 4.438], [2.597, 9.121, 1.333], [11.587, 0.338, 1.872], [3.236, 8.317, 8.644], [8.428, 3.475, 11.427], [4.792, 8.749, 11.931], [0.331, 8.362, 11.97], [7.782, 10.086, 10.822], [4.464, 2.401, 5.322], [5.085, 12.047, 3.419], [0.285, 9.114, 1.169], [3.134, 11.95, 6.419], [13.849, 7.766, 2.871], [4.406, 5.822, 5.963], [11.249, 9.009, 11.24], [7.366, 7.061, 8.708], [10.325, 6.865, 10.833], [8.165, 2.092, 6.441], [6.216, 10.534, 7.529], [14.253, 6.567, 10.562], [7.945, 4.938, 0.173], [1.146, 3.58, 6.757], [13.649, 0.64, 12.529], [3.515, 0.38, 4.624], [8.61, 13.036, 6.947], [10.135, 3.963, 0.32], [11.584, 6.366, 5.192], [0.631, 2.953, 10.222], [6.01, 9.264, 5.561], [8.615, 14.199, 3.381], [0.811, 2.476, 3.491], [9.898, 0.38, 13.123], [13.269, 9.493, 4.358], [6.997, 10.639, 3.974], [8.798, 6.318, 6.985], [2.589, 4.934, 0.742], [11.121, 4.014, 8.046], [5.001, 10.723, 13.165], [1.942, 8.741, 5.262], [7.753, 1.345, 1.951], [4.952, 0.296, 8.08], [7.975, 9.222, 0.13], [6.486, 0.385, 11.535], [3.801, 12.172, 10.323], [5.502, 1.039, 1.7], [9.614, 8.899, 3.98], [2.409, 3.07, 8.657], [0.328, 12.031, 14.168], [5.343, 6.625, 0.337], [10.157, 3.105, 4.024], [0.293, 10.338, 8.628], [11.948, 0.695, 6.614], [0.355, 4.734, 1.447], [3.347, 5.825, 11.326], [12.735, 13.39, 3.318], [7.112, 6.693, 3.527], [5.492, 3.711, 9.628], [10.877, 4.756, 2.409], [1.217, 0.669, 5.003], [1.011, 14.278, 8.706], [3.466, 5.859, 3.772], [12.338, 12.917, 9.446], [14.132, 2.932, 0.092], [7.066, 4.365, 3.55], [5.18, 3.096, 13.393]]}}, "run_times": ["melt and quench on a learned NEP in LAMMPS, and an anneal on PET-MAD-S 1.6, 6 runs (97 to 103 atoms): 964 to 1,036 s each on 4 vCPUs (AMD EPYC, Intel Xeon).", "r²SCAN+rVV10 relaxation in VASP, 6 runs (97 to 103 atoms): 667 to 2,667 s each on 16 vCPUs (AMD EPYC, Intel Xeon).", "r²SCAN response to a field in VASP, 3 runs (97 to 103 atoms): 2,501 to 3,424 s each on 16 vCPUs (AMD EPYC).", "r²SCAN+rVV10 force constants in VASP, 3 runs (97 to 103 atoms): 457 to 813 s each on 16 vCPUs (AMD EPYC, Intel Xeon).", "r²SCAN+rVV10 elastic constants in VASP, 6 runs (97 to 103 atoms): 778 to 1,547 s each on 16 vCPUs (AMD EPYC, Intel Xeon).", "HSE06 levels in VASP, 4 runs (97 to 103 atoms): 211 to 312 s each on 16 vCPUs (AMD EPYC, Intel Xeon).", "r²SCAN optical spectrum in VASP, 4 runs (97 to 103 atoms): 482 to 912 s each on 16 vCPUs (AMD EPYC).", "r²SCAN response to a field in VASP, with no result: 116 s on 16 vCPUs (AMD EPYC)."]}